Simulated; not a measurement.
{"formula": "ScRh2PdB", "space_group": "P4/mmm", "property": "Bader charges", "method": {"name": "r²SCAN, with Bader's analysis of the density", "program": "our DFT code", "known_error": "In our tests on over 100 crystals, our DFT code's and VASP's mean charges of an element differed by 0.01 e in the median, and by about 0.3 e at most, in perchlorates, where our DFT code's match a calculation with all the electrons."}, "notes": ["A Bader charge is not an oxidation state: in a salt it's usually smaller, and in an alloy it also counts how the atoms share the space.", "Our own script averages the atoms' charges, and gives any maximum of the density on a bond between two like atoms of a non-metal or metalloid to those atoms.", "Electrons between the atoms, as in an electride, count as an atom's unless the density has a maximum there."], "structure": {"cell": {"a": 4.113, "c": 4.124}, "sites": [["Sc", "1a", 0, 0, 0], ["Rh", "2e", 0, 0.5, 0.5], ["Pd", "1c", 0.5, 0.5, 0], ["B", "1d", 0.5, 0.5, 0.5]], "relaxed_in": "r²SCAN", "starting_structure": "a calculated one from the Alexandria database"}, "values": {"mean_charges_e": {"Sc": 1.71, "Rh": -0.61, "Pd": -0.53, "B": 0.04}, "mean_basin_volumes_Å3": {"Sc": 10.5, "Rh": 17.9, "Pd": 17.3, "B": 6.1}}, "ground_state": {"method": "r²SCAN", "program": "our DFT code", "energy_above_hull_meV_per_atom": 7, "magnetic_order": "none"}, "run_times": {"this_property": ["Our DFT code, r²SCAN single point with Bader charges (5 atoms, 1,152 k-points): 15 s on 4 vCPUs (AMD EPYC)."]}}